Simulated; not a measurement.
{"formula": "InZrS2", "space_group": "R-3m", "property": "Bader charges", "method": {"name": "r²SCAN+rVV10, with Bader's analysis of the density", "program": "our DFT code", "known_error": "In our tests on over 100 crystals, our DFT code's and VASP's mean charges of an element differed by 0.01 e in the median, and by about 0.3 e at most, in perchlorates, where our DFT code's match a calculation with all the electrons."}, "notes": ["A Bader charge is not an oxidation state: in a salt it's usually smaller, and in an alloy it also counts how the atoms share the space.", "Our own script averages the atoms' charges, and gives any maximum of the density on a bond between two like atoms of a non-metal or metalloid to those atoms.", "Electrons between the atoms, as in an electride, count as an atom's unless the density has a maximum there."], "structure": {"cell": {"a": 3.564, "c": 26.469}, "sites": [["In", "3a", 0, 0, 0], ["Zr", "3b", 0, 0, 0.5], ["S", "6c", 0, 0, 0.1091]], "relaxed_in": "r²SCAN+rVV10", "starting_structure": "a calculated one from the Alexandria database"}, "values": {"mean_charges_e": {"In": 0.35, "Zr": 2.04, "S": -1.19}, "mean_basin_volumes_Å3": {"In": 31.9, "Zr": 12.4, "S": 26.4}}, "ground_state": {"method": "r²SCAN+rVV10", "program": "our DFT code", "energy_above_hull_meV_per_atom": 43, "magnetic_order": "none"}, "run_times": {"this_property": ["Our DFT code, r²SCAN+rVV10 single point with Bader charges (4 atoms, 2,700 k-points): 26 s on 4 vCPUs (AMD EPYC)."]}}